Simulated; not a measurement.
{"formula": "LaScO3", "space_group": "Pnma", "property": "point defect", "of": {"defect": "interstitial O"}, "method": {"name": "HSE06 supercell at one k-point, with the atoms held where r²SCAN left them after a search in PBEsol, and corrected for its size", "program": "VASP 6.6.1, with our DFT code for the band gap and the permittivities, and pydefect 0.10.1 for the correction", "known_error": "This sort of defect wasn't checked systematically, but donors' levels deeper than 0.1 eV were 0.3 eV from measured ones on average, and anion vacancies' 0.5 eV."}, "notes": ["Charges from +2 to −2 were calculated, in a supercell of 80 atoms whose images lie 11.4 Å apart. There, at one mean-value k-point, away from Γ, VASP relaxed 16 defect structures with PBEsol, and then, with r²SCAN, the best at each charge that the defect held. A relaxation stops, often at its first step in the second functional, once it is predicted to gain under 4 meV more in the first or 8 meV in the second, and that gain is counted. One that runs out of steps may have up to 50 meV left. The size correction (after Kumagai and Oba) uses a static permittivity of 29 to 31 by axis.", "Each charge's spin was chosen in PBEsol, at a k-point that splits degenerate levels, so a higher one may be the true one. Only its likeliest places were calculated, so a lower one may have been missed. Only the nearest neighbours are listed, so longer bonds may be left out.", "The remaining notes are on the crystal's structure and ground state.", "The gap in r²SCAN is typically 20 to 30% too narrow, by our tests."], "caution": "Some of these results are doubtful; see the notes after them.", "values": {"host_band_gap_eV": 5.85, "stable_charges": [1, 0, -2], "transition_levels": [{"charges": "+1/0", "above_valence_band_eV": 0.42, "below_conduction_band_eV": 5.43}, {"charges": "0/-2", "above_valence_band_eV": 2.56, "below_conduction_band_eV": 3.29}]}, "structure": {"cell": {"a": 5.796, "b": 8.097, "c": 5.678}, "sites": [["La", "4c", 0.0438, 0.25, 0.4891], ["Sc", "4a", 0, 0, 0], ["O", "4c", 0.4679, 0.25, 0.598], ["O", "8d", 0.2042, 0.5522, 0.7043]], "relaxed_in": "r²SCAN", "starting_structure": "a measured one from the Crystallography Open Database"}, "ground_state": {"method": "r²SCAN", "program": "our DFT code", "energy_above_hull_meV_per_atom": 0, "magnetic_order": "none"}, "notes_on_the_results": {"notes": ["VASP then ran HSE06 on five of the defect's structures and on the perfect cell, with the atoms held. Those are the states that were stable in r²SCAN or might become so, and the hybrid hasn't tested any other charge. The valence-band top is the perfect cell's highest level, moved by r²SCAN's step from its k-point to the true top, and the gap of 5.8 eV is HSE06's by our DFT code.", "As the Fermi level rises through the gap, the defect's charge goes from +1 to 0, then −2. (+1/0) lies 0.42 eV above the valence-band top and 5.43 eV below the conduction-band bottom. (0/−2) lies 2.56 eV above the valence-band top and 3.29 eV below the conduction-band bottom. It takes more than one electron at once (negative U), and there the charge −1 lies 0.36 eV higher.", "Counting from the valence-band top, the study from r²SCAN's energies, in the same gap, has (+1/0) at 0.79 eV; (0/−2) at 2.44 eV.", "At a charge of −2, it has 2 Sc at 2.10 to 2.16 Å, 2 La at 2.24 to 2.32 Å and 3 O at 2.33 to 2.42 Å, and one O atom has moved 0.8 Å away from it. At a charge of 0, it has 1 O at 1.47 Å. At a charge of +1, with one unpaired electron and 74% of the atoms' spin on four O, it has 1 O at 1.44 Å.", "At a charge of +1, HSE06 leaves a force of 1.7 eV/Å, net of any in the perfect cell, on an atom, so that state might gain up to some tenths of an eV by relaxing.", "Much of the conduction-band bottom lies on La, whose 4f levels r²SCAN misplaces, so the defect's levels are less sure than usual.", "HSE06 often makes so wide a gap too narrow, by a few tenths of an eV or, in the widest, by over 2 eV, so levels may lie further from one edge or both than is given, and one just inside the true gap may be missed."]}, "run_times": {"this_property": ["Our DFT code, r²SCAN single point (20 atoms, 36 k-points): 10 s on 4 vCPUs (AMD EPYC).", "Our DFT code, HSE06 single point with band energies (20 atoms, 24 k-points, bands at 4 k-points): 71 s on 16 vCPUs (AMD EPYC).", "Our DFT code, r²SCAN single point with band energies (20 atoms, 90 k-points, bands at 4 k-points): 12 s on 4 vCPUs (AMD EPYC).", "Our DFT code, r²SCAN DFPT Γ-point phonons, permittivity and Born charges with their ground state (20 atoms, 36 k-points, further k-points of its own for the field's response): 31 s on 16 vCPUs (AMD EPYC).", "pydefect, finite-size charge corrections, 26 runs: 1 to 4 s each on 4 vCPUs, summing to 66 s.", "Its runs, timed or not, include those on the perfect crystal, and the semilocal search for the defect's structures."]}}